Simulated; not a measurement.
{"formula": "BaSc2Si3O10", "space_group": "P2_1/m", "property": "point defect", "of": {"defect": "Ba on Sc's site"}, "method": {"name": "DD-RSH-CAM supercell at one k-point, with the atoms held where r²SCAN left them after a search in PBEsol, and corrected for its size", "program": "VASP 6.6.1, with our DFT code for the band gap and the permittivities, and pydefect 0.10.1 for the correction"}, "notes": ["Charges from +1 to −1 were calculated, in a supercell of 96 atoms whose images lie 9.6 Å apart. There, at one mean-value k-point, away from Γ, VASP relaxed ten defect structures with PBEsol, and then, with r²SCAN, the best at each charge that the defect held. A relaxation stops, often at its first step in the second functional, once it is predicted to gain under 4 meV more in the first or 8 meV in the second, and that gain is counted. One that runs out of steps may have up to 50 meV left. The size correction (after Kumagai and Oba) uses a static permittivity of 9.6 to 10.5 by axis.", "VASP then ran DD-RSH-CAM on four of the defect's structures and on the perfect cell, with the atoms held. Those are the states that were stable in r²SCAN or might become so, and the hybrid hasn't tested any other charge. The valence-band top is the perfect cell's highest level, moved by r²SCAN's step from its k-point to the true top, and the gap of 8.8 eV is DD-RSH-CAM's by our DFT code. DD-RSH-CAM's share of exact exchange falls from 100% at short range to 31% at long range, which is the inverse of the crystal's electronic permittivity, and is half way between at 0.3 Å.", "This Ba has no valence electron left to give once the defect's charge is −1, so at +1 the further holes are on the host's atoms. Only the nearest neighbours are listed, so longer bonds may be left out.", "The remaining notes are on the crystal's structure and ground state.", "The gap in r²SCAN is typically 20 to 30% too narrow, by our tests."], "caution": "Some of these results are doubtful; see the notes after them.", "structure": {"cell": {"a": 5.281, "b": 11.948, "c": 6.602, "beta": 107.19}, "sites": [["Ba", "2e", 0.2396, 0.25, 0.4758], ["Sc", "4f", 0.1518, 0.6018, 0.1777], ["Si", "2e", 0.427, 0.25, 0.0121], ["Si", "4f", 0.3028, 0.5537, 0.7104], ["O", "2e", 0.1238, 0.25, 0.8614], ["O", "2e", 0.6539, 0.25, 0.8928], ["O", "4f", 0.102, 0.5424, 0.8577], ["O", "4f", 0.1482, 0.6116, 0.4865], ["O", "4f", 0.4566, 0.0608, 0.6989], ["O", "4f", 0.4587, 0.1424, 0.1686]], "relaxed_in": "r²SCAN", "starting_structure": "a measured one from the Crystallography Open Database"}, "values": {"host_band_gap_eV": 8.78, "stable_charges": [1, 0, -1], "further_charges_may_be_stable": true, "transition_levels": [{"charges": "+1/0", "above_valence_band_eV": 1.36, "below_conduction_band_eV": 7.41}, {"charges": "0/-1", "above_valence_band_eV": 2.31, "below_conduction_band_eV": 6.47}]}, "ground_state": {"method": "r²SCAN", "program": "our DFT code", "energy_above_hull_meV_per_atom": 0, "magnetic_order": "none"}, "notes_on_the_results": {"notes": ["As the Fermi level rises through the gap, the defect's charge goes from +1 to 0, then −1. (+1/0) lies 1.36 eV above the valence-band top and 7.41 eV below the conduction-band bottom. (0/−1) lies 2.31 eV above the valence-band top and 6.47 eV below the conduction-band bottom.", "Counting from the valence-band top, the study from r²SCAN's energies, in HSE06's gap of 6.8 eV, has (0/−1) at 1.62 eV. That puts (0/−1) 5.22 eV below HSE06's conduction-band bottom. That study's energy at a charge of 0 isn't plain r²SCAN's, whose self-interaction tends to spread a carrier. The trapped hole's energy is taken from its orbital, as calculated in the same structure without that carrier.", "At a charge of −1, it has 6 O at 2.48 to 2.65 Å, where Sc had 6 O at 2.05 to 2.26 Å. At a charge of 0, with one unpaired electron and 73% of the atoms' spin on one O, it has 7 O at 2.49 to 2.98 Å, where Sc had 6 O at 2.05 to 2.26 Å. At a charge of +1, it has 7 O at 2.45 to 2.79 Å, where Sc had 6 O at 2.05 to 2.26 Å, and lies 0.5 Å off the site, and one O atom has moved 1.1 Å off its site, and two O have formed a bond of 1.52 Å.", "At a charge of +1, DD-RSH-CAM leaves a force of 1.7 eV/Å, net of any in the perfect cell, on an atom, so that state might gain up to some tenths of an eV by relaxing. With self-interaction taken out, the study in r²SCAN traps a hole 1.62 eV from the valence-band top, at a charge of 0. Methods can differ by half an eV or more on such a carrier, even on one structure.", "No starting structure put a second hole into the first one's distortion, so a state with two may lie lower than any here, which would deepen its level or add one.", "In the study in r²SCAN, the last hole at a charge of +1 is bound hardly more deeply, if at all, than one that traps itself in the perfect crystal, which gains 0.95 eV with its self-interaction avoided. So it may belong or pass to the host, and that charge may not be stable. In our tests on nine oxides of Zn, Cd or main-group metals, DD-RSH-CAM's gap was always wider than the measured one, by 0.7 eV on average. So this gap may be too wide, and levels may lie nearer one edge or both than is given."], "on_the_method": {"known_error": "This sort of defect wasn't checked systematically, but donors' levels deeper than 0.1 eV were 0.4 eV from measured ones on average, and anion vacancies' 0.2 eV."}}, "run_times": {"this_property": ["Our DFT code, r²SCAN DFPT permittivity and Born charges with their ground state (32 atoms, 24 k-points, further k-points of its own for the field's response): 26 s on 16 vCPUs (AMD EPYC).", "Our DFT code, RPA@r²SCAN dielectric matrix at one q-point with its ground state (32 atoms, 3 k-points, 1,660 empty bands, 150 eV screening cutoff): 60 s on 16 vCPUs (AMD EPYC).", "Our DFT code, DD-RSH-CAM single point (32 atoms, 12 k-points): 87 s on 16 vCPUs (AMD EPYC).", "Our DFT code, DD-RSH-CAM's screened stand-in single point with band energies (32 atoms, 12 k-points, bands at 3 k-points): 2.0 min on 16 vCPUs (AMD EPYC).", "Our DFT code, r²SCAN single point (32 atoms, 24 k-points): 22 s on 4 vCPUs (AMD EPYC).", "Our DFT code, HSE06 single point with band energies (32 atoms, 12 k-points, bands at 3 k-points): 1.8 min on 16 vCPUs (AMD EPYC).", "Our DFT code, r²SCAN single point with band energies (32 atoms, 48 k-points, bands at 4 k-points): 25 s on 16 vCPUs (AMD EPYC).", "Our DFT code, r²SCAN DFPT Γ-point phonons, permittivity and Born charges with their ground state (32 atoms, 24 k-points, further k-points of its own for the field's response): 81 s on 16 vCPUs (AMD EPYC).", "pydefect, finite-size charge corrections, 20 runs: 2 to 4 s each on 4 vCPUs, summing to 47 s.", "Its runs, timed or not, include those on the perfect crystal, and the semilocal search for the defect's structures."]}}